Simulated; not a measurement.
{"fragment": "CH3NCNCH3", "formula": "C3H6N2", "covered_by": "Cl*, 6 in the cell, or 5.4 a nm²", "face": "CoSi₂(111)", "about": "Part of a network of reactions for the thermal atomic layer deposition of CoSi2 on itself. The slab was cut from the crystal at rev-vdW-DF2's lattice (a = 5.349 Å), and is 10.7 Å thick, with its lowest 50% of atoms held and Si outermost. In rev-vdW-DF2 it had the lowest surface energy of 18 endings of 9 low-index faces that aren't polar, each in its smallest cell, at chemical potentials midway between those of the film's equilibria with its two neighbouring solids. In rev-vdW-DF2's tests of this slab with Cl, CO and an adatom, a finer k-mesh than the energies' moved an energy of adsorption by up to 0.02 eV (1.6%), a wider cell (where the site was the same) by 0.01 eV (1.2%), and more held layers by 0.09 eV (7.5%), where the percentages are of those energies' mean size.", "method": "Plane-wave PAW DFT in our DFT code. rev-vdW-DF2 made the structures and vibrations, from starts that learned potentials proposed, and r²SCAN+rVV10, optB88-vdW and RPBE are single points on those structures. optB88-vdW is close kin to rev-vdW-DF2, so their agreement shows little. RPBE has no dispersion, so it binds large fragments too weakly, to the slab and to each other. A star marks what is adsorbed. Energies are electronic, with no zero-point energy unless they say so. PET-MAD ran with D3 dispersion. The slab is Co36Si72, with its lowest 54 atoms held, in a cell of 1.12 nm² by 27.5 Å, with a dipole correction. Its k-mesh is 2×2 shifted for structures and 3×3 shifted for energies, which are extrapolated from a Gaussian smearing of 0.2 eV. Each energy had a search for lower electronic states. rev-vdW-DF2's also tested for a magnet, and the other methods have spin only where it found one. In a bond or a structure the slab's atoms are marked (s) and the layer's (l), and z is from the slab's highest atom under the layer alone. Atoms count as bonded within 1.22 times the sum of their covalent radii plus 0.1 Å, and hollows of different stacking aren't told apart. Wavenumbers are with the slab held still, so by the reduced mass the stretch of a bond to one of its atoms is too low, by up to about half where that atom is much the lighter. The layer is held still too, so the stretch of a heavy atom's bond to one of its light atoms can be several times too low. The layer's copies are spectators, and whatever the equation names is added to them. Every structure has that same count, which stay whole on the slab but are arranged anew, and its energy is taken against the layer alone, as its own search arranged it, which needn't be the lowest way. What is added can squeeze the spectators into the rest of a small cell, which can cost more than on a wide face at this coverage. Only a metal atom that is added, bare or in a complex, may bond to spectators, and not if one of its ligands is their like. Any other bond to one counts as another species, and so as another step. Whether such a layer would form, or last at a process's temperature, isn't tested here.", "the_layer_alone_in_rev-vdW-DF2": {"copies_by_their_bonds": {"Cl to 1 Co and 1 Si": 3, "Cl to 1 Si": 3}}, "known_errors": ["Against 9 binding energies of H, O and small molecules on Ru, Rh and Ir, derived from measurements, the mean absolute error was 0.33 eV (29% of the mean size) in rev-vdW-DF2, 0.49 (43%) in r²SCAN+rVV10, 0.33 (29%) in optB88-vdW and 0.29 (25%) in RPBE. In rev-vdW-DF2, all of them were too strong. RPBE's error is mostly that of NH₃ and two alkanes, which it binds too weakly or not at all. In rev-vdW-DF2, 7 differences between them of over 0.2 eV (0.61 on average) were 25% off, and 100% had the right sign. So rev-vdW-DF2 missed our pass mark (0.2 eV and 25%, with differences under 50% off and 85% right in sign). Trends between faces are barely tested. No measured case had a halogen, a precursor or a large ligand, or was on Mo or a compound.", "That check is of clean faces. Among spectators only two values were checked, water's binding among O on Ru and CO's barrier to burning among O on Rh (with 0.44 of a layer, against the measured 0.5), and the mean absolute error was 0.18 eV (20% of the mean size) in rev-vdW-DF2, 0.33 (37%) in r²SCAN+rVV10, 0.18 (21%) in optB88-vdW and 0.27 (30%) in RPBE. These are too few for a pass.", "A lower arrangement may exist. A fragment that is no step's reactant has seldom had such a start.", "Of 161 random states and tops on covered faces, a search twice as long from another seed found one lower by over 0.1 eV for 29 (18%), by 1.12 eV at most, and only a higher one for 25. It found one for 1 of the 2 that had none.", "In 14 random cases with no spin in the narrower cells, VASP's r²SCAN+rVV10 gave the saddles' heights over their two ends within 0.008 eV of this program's on average (1.0% of their mean size), and 0.04 eV at worst."], "search": "The learned potential PET-MAD relaxed 65 starts, and then 32 changes to the lowest. Another learned potential relaxed the lowest again. DFT relaxed 3 of the proposed structures.", "reaction": "CH3NCNCH3(g) → CH3NCNCH3*", "its_energy_eV": {"covered": {"rev-vdW-DF2": -3.32, "r²SCAN+rVV10": -3.94, "optB88-vdW": -3.16, "RPBE": -2.02, "range": "1.92 eV, 62% of their mean size (0.78 eV without RPBE)", "signs": "agree"}, "clean": {"rev-vdW-DF2": -2.44, "r²SCAN+rVV10": -2.82, "optB88-vdW": -2.39, "RPBE": -1.29}}, "rise_from_the_clean_face_eV": {"rev-vdW-DF2": -0.88, "r²SCAN+rVV10": -1.12, "optB88-vdW": -0.77, "RPBE": -0.72, "range": "0.40 eV, 46% of their mean size (0.35 eV without RPBE)", "signs": "agree"}, "in_rev-vdW-DF2": {"bonded": "N to 1 Si (×2); C to 1 Co and 2 Si", "bonded_on_the_clean_face": "N to 1 Si (×2); C to 1 Co and 2 Si", "bonds_to_the_slab_Å": {"N5–Si(s)": [1.8], "C6–Co(s)": [1.95], "C6–Si(s)": [2.33, 2.34], "N7–Si(s)": [1.81]}, "own_bonds_Å": {"C1–N5": 1.46, "N5–C6": 1.34, "C6–N7": 1.34, "N7–C8": 1.47}, "bader_charge_e": -1.15, "bader_charges_e": {"C1": 0.32, "N5": -1.42, "C6": 0.79, "N7": -1.42, "C8": 0.32}, "work_function_eV": {"the_layer_alone": 5.4, "with_it": 4.96}, "to_the_nearest_spectators_Å": ["H11–Cl(l) 2.80", "H10–Cl(l) 3.07", "C6–Cl(l) 3.10"], "structure_Å": "C1 0.00 0.00 2.84; H2 0.53 0.88 3.23; H3 -0.86 -0.25 3.48; H4 0.69 -0.85 2.84; N5 -0.46 0.21 1.46; C6 -1.26 1.16 0.97; N7 -1.68 2.33 1.46; C8 -1.62 2.83 2.84; H9 -1.97 2.06 3.53; H10 -2.28 3.71 2.91; H11 -0.60 3.15 3.10; Si(s) 0.19 -0.30 -0.14; Co(s) -1.71 0.90 -0.91; Si(s) -1.79 3.15 -0.14; Cl(l) 1.98 3.02 2.00; Cl(l) -3.68 6.29 2.01; Cl(l) -3.81 -0.27 2.00"}, "doubts": ["Some of these results are doubtful; see the notes after them."], "notes_on_the_results": {"doubts": ["CH3NCNCH3*, with the layer, moves an atom of the slab by about 0.93 Å, so it doesn't simply lie on the face as that was cut."]}, "run_times": ["a search for a fragment's layers with the learned potential PET-MAD (126 atoms): 2,509 s on 16 vCPUs (AMD EPYC).", "anneals by molecular dynamics, and relaxations with a learned potential, and not DFT (114 atoms): 80 s on one shared H100.", "relaxations with a learned potential, and not DFT, 2 runs (114 to 125 atoms): 1 to 2 s each on one shared H100.", "rev-vdW-DF2 relaxation of a slab in our DFT code, 8 runs (114 to 125 atoms): 60 to 223 s each on 16 vCPUs (AMD EPYC, Intel Xeon).", "rev-vdW-DF2 single point on a slab in our DFT code, with a search for lower electronic states, 3 runs (114 to 125 atoms): 36 to 405 s each on 16 vCPUs (AMD EPYC).", "a search for a fragment's poses with the learned potential PET-MAD (119 atoms): 1,579 s on 16 vCPUs (AMD EPYC).", "a search for a fragment's poses among spectators with the learned potential PET-MAD (125 atoms): 650 s on 16 vCPUs (Intel Xeon).", "r²SCAN+rVV10 single point on a slab in our DFT code, with a search for lower electronic states, 2 runs (114 to 125 atoms): 155 to 199 s each on 16 vCPUs (AMD EPYC).", "optB88-vdW single point on a slab in our DFT code, with a search for lower electronic states, 2 runs (114 to 125 atoms): 73 to 254 s each on 16 vCPUs (AMD EPYC, Intel Xeon).", "RPBE single point on a slab in our DFT code, with a search for lower electronic states, 2 runs (114 to 125 atoms): 40 to 49 s each on 16 vCPUs (AMD EPYC).", "rev-vdW-DF2 force constants of an adsorbate by finite differences in our DFT code, 2 runs (125 atoms): 749 to 1,049 s each on 16 vCPUs (AMD EPYC, Intel Xeon)."]}